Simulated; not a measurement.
{"formula": "La2In3Al2", "space_group": "C2/m", "property": "orbital make-up of the electronic states", "method": {"name": "r²SCAN, with Löwdin's projections of the states", "program": "our DFT code", "known_error": "In our tests on 61 crystals, our DFT code and VASP agreed within 0.05 eV on a centre and 1 point on a share nine times in ten, but another choice of orbitals often changes a share by 10 to 60% of itself, and typically moves a centre by 0.1 eV, or by 0.3 for an early metal's d and 0.7 for a metal's p."}, "notes": ["Our DFT code projects the states on free atoms' orbitals, made orthogonal by Löwdin's method, and our own script averages over energy, so counts and shares are approximate.", "A shell's centre is the mean energy of the middle 80% of its filled states, over all its element's atoms, and its marks are the means around their 10% and 90% points. Its count includes its share of the bonds, so a formally empty shell has one too.", "Energies are from the Fermi level, and states are counted down to −12 eV, or −17 for La 5d, In 5s, In 5p and Al 3p. A shell may have gaps between its marks, so its centre is a mean and needn't be a level. Weight in a distant band can pull a mark far out, and the centre too.", "Densities of states are of both spins, and are converged to about 5%, except beside narrow peaks and in dips. Those at the Fermi level are averaged over about 0.1 eV, so beside a steep edge they take in its tail.", "The rest of the states lies in shells that aren't named, such as most elements' outer s, or in no orbital, as between the atoms. Most metals' empty p shells aren't projected on, so their neighbours' counts and shares take in part of that weight.", "The d shell of La is wide enough to take in part of the neighbours' states, so its weight in the filled states and at the Fermi level can be too high.", "The f shell of La is empty in the free atom, so its count is mixed in from other states, and its weight in the filled states and at the Fermi level depends much on the projection.", "These states are calculated without spin–orbit coupling, which would split In 5p."], "structure": {"cell": {"a": 11.294, "b": 4.544, "c": 7.525, "beta": 110.35}, "sites": [["La", "4i", 0.35, 0, 0.2137], ["In", "2a", 0, 0, 0], ["In", "4i", 0.1088, 0, 0.4374], ["Al", "4i", 0.3483, 0, 0.7573]], "relaxed_in": "r²SCAN", "starting_structure": "a calculated one from the Alexandria database"}, "values": {"filled_shells": {"La 5d": {"electrons_per_atom": 2.2, "centre_eV": -1.84, "lower_mark_eV": -5.7, "upper_mark_eV": -0.4}, "La 4f": {"electrons_per_atom": 0.1, "centre_eV": -1.28, "lower_mark_eV": -3.9, "upper_mark_eV": -0.2}, "In 5s": {"electrons_per_atom": 1.1, "centre_eV": -5.66, "lower_mark_eV": -8.2, "upper_mark_eV": -1.8}, "In 5p": {"electrons_per_atom": 2.0, "centre_eV": -2.72, "lower_mark_eV": -6.5, "upper_mark_eV": -0.6}, "Al 3p": {"electrons_per_atom": 2.0, "centre_eV": -2.56, "lower_mark_eV": -6.8, "upper_mark_eV": -0.7}}, "states_at_the_fermi_level_per_eV_per_atom": 0.38, "mean_states_per_eV_per_atom_in_ranges_from_the_fermi_level": {"−1.5 to 0 eV": 0.63, "−0.3 to 0 eV": 0.39, "0 to 0.3 eV": 0.37, "0 to 1.5 eV": 0.57}, "shares_at_the_fermi_level_percent": {"La 5d": 44, "In 5p": 22, "Al 3p": 14, "In 5s": 6, "La 4f": 6, "the rest": 8}, "states_at_the_fermi_level_per_eV_per_atom_of_its_element": {"La 5d": 0.58, "La 4f": 0.078, "In 5s": 0.054, "In 5p": 0.19, "Al 3p": 0.18}}, "ground_state": {"method": "r²SCAN", "program": "our DFT code", "energy_above_hull_meV_per_atom": 77, "magnetic_order": "none"}, "notes_on_the_results": {"notes": ["Within 1.5 eV of the Fermi level the density of states, per eV and atom and averaged over about 0.1 eV, is highest (1.19) at the upper end of that range. Within 1.5 eV of the Fermi level it is lowest (0.35) at +0.30 eV."]}, "run_times": {"this_property": ["Our DFT code, r²SCAN single point with density of states (7 atoms, 405 k-points, 2,560-point k-mesh for the density of states): 38 s on 16 vCPUs (AMD EPYC)."]}}